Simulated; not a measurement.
{"formula": "ThH2Po", "space_group": "Pmmn", "property": "spin–orbit splittings at the band edges", "method": {"name": "r²SCAN with spin–orbit coupling", "program": "dft", "known_error": "In our tests on 11 semiconductors with no atom heavier than tellurium, r²SCAN's split-off energies were typically 5% under the measured ones (in Carrier and Wei, arXiv:cond-mat/0403409), while its gaps are usually too narrow, and its spin splittings have had only one test against measurement (Sakano et al., arXiv:1205.3005)."}, "notes": ["The bands, and so the gap, were made self-consistent with spin–orbit coupling, with no atom moved.", "The crystal has an inversion, which with time reversal keeps every level twofold, so no band's spins are split.", "Coordinates of k are in the reciprocal axes of the conventional cell.", "The remaining notes are on the crystal's structure and ground state.", "Nearly all the compounds of Po from which the hull is built are copies of like elements' compounds, so a missing competing phase is likelier than usual.", "The ground state's two gaps alone don't show whether spin–orbit coupling has inverted the bands.", "Without spin–orbit coupling, the gap in r²SCAN of a compound of Pb, Bi or Po can be far wider than the real one, as it is in PbTe and Bi₂Te₃.", "With spin–orbit coupling a gap in r²SCAN is usually too narrow, unless the bands are inverted, so it needn't be nearer the real one than the gap without."], "caution": "Some of these results are doubtful; see the notes after them.", "values": {"r²SCAN_gap_without_the_coupling_eV": 0.74, "r²SCAN_gap_with_the_coupling_eV": 0.36, "valence_top_at": "zone-boundary point k = (0, 0, 0.5)", "conduction_bottom_at": "Γ", "valence_spin_splitting_meV": 0, "valence_spin_splitting_coefficient_α_eV_Å": 0, "conduction_spin_splitting_meV": 0, "conduction_spin_splitting_coefficient_α_eV_Å": 0}, "structure": {"origin_choice": 2, "cell": {"a": 4.036, "b": 6.242, "c": 5.592}, "sites": [["Th", "2a", 0.25, 0.25, 0.1254], ["H", "4e", 0.25, 0.5602, 0.8977], ["Po", "2b", 0.25, 0.75, 0.3807]], "relaxed_in": "r²SCAN", "starting_structure": "a guess, made by putting other elements into another crystal's structure, with its cell estimated from like compounds, by learned potentials and a fit to DFT's volumes"}, "ground_state": {"method": "r²SCAN", "program": "dft", "energy_above_hull_meV_per_atom": 0, "magnetic_order": "none"}, "notes_on_the_results": {"notes": ["In so narrow a gap the coupling may have inverted the bands, which this calculation doesn't check.", "Without the coupling, the valence edge at the zone-boundary point k = (0, 0, 0.5) has three levels within 1.05 eV. With it, the second pair of levels there lies 646 meV lower than the first, and the third 1.86 eV lower. The closest fit to one threefold level has a split-off energy of 1.34 eV. That doesn't count as a value, since levels so far apart may be unrelated, and fit by chance.", "Without the coupling, the conduction edge isn't a threefold level that lies clear of the other bands, so it gets no split-off energy."]}, "run_times": {"this_property": ["r²SCAN+SOC single point with band energies (8 atoms, 120 k-points, with a search for the band edges over many further k-points): 85 s on 16 vCPUs (Intel Xeon)."]}}